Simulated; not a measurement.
{"formula": "Zn2Pt3O8", "space_group": "C2/m", "property": "band gap under pressure", "method": {"name": "r²SCAN, from cells of slightly less and more volume with the shape and atoms relaxed, at 0 K", "program": "dft", "known_error": "In our tests of r²SCAN on nine mostly stiff crystals without moments, the gap's dE/d ln V was on average 1.0 eV from the measured one and its dE/dP 7 meV per GPa, though a soft crystal's error per GPa can be many times that."}, "notes": ["The slopes leave out spin–orbit coupling, which can change them.", "The remaining notes are on the crystal's structure and ground state.", "The gap of an oxide of Zn, Cd, In or tetravalent Sn in r²SCAN is often half the real one."], "caution": "Some of these results are doubtful; see the notes after them.", "values": {"gap_slope_with_pressure_meV_per_GPa": 13.3, "gap_slope_with_log_volume_eV": -1.77, "least_direct_gap_slope_with_log_volume_eV": -1.39, "hydrostatic_bulk_modulus_GPa": 134}, "structure": {"cell": {"a": 9.559, "b": 6.022, "c": 5.319, "beta": 100.87}, "sites": [["Zn", "4i", 0.3056, 0, 0.9224], ["Pt", "2a", 0, 0, 0], ["Pt", "4h", 0, 0.2509, 0.5], ["O", "4i", 0.1049, 0, 0.3643], ["O", "4i", 0.3935, 0, 0.6225], ["O", "8j", 0.1224, 0.2273, 0.8569]], "relaxed_in": "r²SCAN", "starting_structure": "a calculated one from the Alexandria database"}, "ground_state": {"method": "r²SCAN", "program": "dft", "energy_above_hull_meV_per_atom": 40, "band_gap_eV": 1.5, "band_gap_with_spin_orbit_eV": 1.56, "magnetic_order": "none"}, "notes_on_the_results": {"notes": ["With 2% less and more volume (steps of 0.02 in ln V), and the shape and atoms relaxed, the pressure changes by +2.73 and −2.62 GPa, which is a bulk modulus of 134 GPa. Each 1% of volume changes a by 0.78%, b by 0.22% and c by 0.07%, and the angles too.", "The r²SCAN gap changes by +36 meV when squeezed and by −35 meV when stretched, so dE/d ln V is −1.77 eV and dE/dP is 13.3 meV per GPa.", "The least direct gap changes by +28 meV when squeezed and by −28 meV when stretched, so its dE/d ln V is −1.39 eV and its dE/dP is 10.4 meV per GPa.", "In this method a strain lowers the structure's energy, so it is mechanically unstable, and these results are for it with its symmetry kept."]}, "run_times": {"this_property": ["r²SCAN relaxation in a fixed cell, 9 runs (13 atoms, 288 k-points): from 12 s (3 steps) to 19 s (4 steps) on 16 vCPUs (AMD EPYC), summing to 2.4 min.", "r²SCAN single point with band energies, 3 runs (13 atoms, bands at 79 k-points): from 15 s (64 k-points) to 15 s (72 k-points) on 4 vCPUs (AMD EPYC), summing to 45 s.", "Together these used 41 vCPU-minutes."]}}